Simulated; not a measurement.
{"formula": "RhPdAl4", "space_group": "C2/m", "property": "optical response and colour of a metal", "method": {"name": "r²SCAN", "program": "dft", "known_error": "In our tests on 21 metals, its reflectance near 633 nm missed the measured one by 4 percentage points in the median, but by 19 to 28 in copper, TiN and AuAl₂, and in an earlier test by 38 in VN."}, "notes": ["The spectrum is that of independent particles, without local fields or spin–orbit coupling. The free electrons' damping isn't calculated, but taken as 0.1 eV. The transitions between bands are smeared by 0.1 eV, and their lifetimes, which would smooth peaks and dips, are left out.", "A reflectance is a flat surface's at normal incidence, and the colour is that of its mirror reflection in daylight. They and ε are means over polarisations. The film is free-standing and has that mean ε, and the sunlight is AM1.5G. The sphere is far smaller than the wavelength, and a value for a range is a mean over photon energy. The dip is the lowest clear local minimum from 390 to 750 nm, and its place is only rough.", "The lowest plasmon is taken as the first energy at which ε₁ rises through zero with an ε₂ under 2, or under 5 if that zero is sharp. The strongest peak of energy loss can lie far higher. Over 8 eV ε₁ often grazes zero, so the plasmon can be many eV wide, and another zero could have counted. Its energy hasn't been tested against measurement."], "structure": {"cell": {"a": 8.893, "b": 3.067, "c": 6.821, "beta": 112.51}, "sites": [["Rh", "2a", 0, 0, 0], ["Pd", "2c", 0, 0, 0.5], ["Al", "4i", 0.3398, 0, 0.1649], ["Al", "4i", 0.3384, 0, 0.6742]], "relaxed_in": "r²SCAN", "starting_structure": "a calculated one from the Alexandria database"}, "values": {"unscreened_plasma_energy_of_free_electrons_eV": 4.38, "least_unscreened_plasma_energy_over_polarisations_eV": 3.32, "polarisation_of_plasmon_and_onset": "in the direction in which the crystal conducts best", "lowest_plasmon_eV": 18.42, "interband_onset_eV": null, "reflectance_percent": {"450 nm": 51, "550 nm": 49, "633 nm": 52, "650 nm": 52}, "permittivity_at_633_nm": {"ε1": 7.2, "ε2": 22}, "dip_in_reflectance": {"wavelength_nm": 520, "reflectance_percent": 47}, "interband_ε2": {"0.5 eV": 12, "0.75 eV": 10, "1 eV": 19, "1.25 eV": 21, "1.5 eV": 19, "2 eV": 21, "3 eV": 18, "5 eV": 12}, "colour_CIELAB": {"L*": 76, "a*": 4, "b*": -2, "C*": 4}, "sunlight_absorbed_by_an_opaque_piece_percent": 48, "daylight_through_a_10_nm_film_percent": 23, "width_of_hyperbolic_range_eV": 0.0, "absorption_of_a_small_sphere_in_water_um2_per_um3": {"400 to 700 nm": 11, "700 to 1350 nm": 4.2}, "mean_interband_ε2_from_800_to_2500_nm": 17}, "ground_state": {"method": "r²SCAN", "program": "dft", "energy_above_hull_meV_per_atom": 73, "magnetic_order": "none"}, "notes_on_the_results": {"notes": ["The free electrons' plasma energy is 4.38 eV (5.2 at 10° from c, 4.4 along b and 3.3 at 33° from a). The plasmon is given for light polarised in the direction in which the crystal conducts best. That polarisation's ε₁ first rises through zero at 0.86 eV, but with an ε₂ of 24 that is too damped to count as a plasmon. The lowest zero that is sharp, or has little loss, is the plasmon at 18.42 eV.", "Up to 8 eV, the mean ε₂ of the transitions between bands has local peaks of 23 at 1.2 eV, 21 at 1.8 eV and 21 at 2.8 eV. For light polarised in the direction in which the crystal conducts best, the ε₂ of the transitions between bands is already over 1 at 0.3 eV, the lowest energy that is looked at, so no onset is given. A clear window, in which it stays under 1 just above the plasmon, is looked for only where the plasmon lies under 5 eV.", "At 633 nm, depending on the polarisation, the reflectance runs from 50 to 55%, a contrast of 6 points by the unrounded values.", "Between 0.5 and 5 eV, a small sphere of it in water absorbs with its most prominent peak at 0.75 eV, where its cross-section for each volume is 6.4 μm² per μm³ and ε is −1.4 + 8.9i for the polarisation that absorbs most. By 5 eV that cross-section has risen further, to 45. The sphere's plasmon needs ε₁ near −3.5 and a small ε₂.", "From 2.74 eV to 4.73 eV, ε₁ is negative for one polarisation and positive for another, and that is the widest of several such stretches. But to count as hyperbolic it has to be larger in size than ε₂ in both, and no such range is 0.05 eV wide. Within that stretch it comes nearest at 3.20 eV, where ε is −5.9 + 15i at 4° from c and 5.4 + 18i nearly perpendicular to the bc plane."]}, "run_times": {"this_property": ["r²SCAN single point with independent-particle optics (6 atoms, 735 k-points, 62 bands, k·p interpolation between the k-points): 68 s on 4 vCPUs (AMD EPYC)."]}}